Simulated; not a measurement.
{"material": "amorphous SiO₂/largely crystalline HfO₂ with an oxide layer of 75% Al and 25% Po", "family": "dipole layers between amorphous silica and largely crystalline hafnia", "design": {"dopant": "Po", "codopant": "Al", "share": 75}, "added_cations_1e14_per_cm2": {"Al": 5.44, "Po": 1.81}, "method": "Learned potentials made this structure. NEP89 quenched the two films, and PET-MAD relaxed them, and then, with every mass set to 25 u, melted the middle of the stack at 5000 K, held it at 3200 K for 4.5 ps, cooled it to 1400 K in 9 ps and then to 100 K, and relaxed it. r²SCAN at 500 eV (PAW, Γ point, dipole correction) then relaxed it for up to 12 steps, towards 0.12 eV/Å. Atoms tagged 0 stayed where the potentials put them, and those tagged 2 moved as one body. The undoped stacks' and crystalline oxides' values were calculated beforehand in the DFT code, with the same PAW files. A threshold shift is the vacuum step of a blank, which is the same stack with a layer of HfO₂, less this stack's.", "check_against_measurements": "This method missed its check: for six elements, differences between mean shifts were 0.32 V off, where 0.25 was allowed and predicting no change gives 0.44. That supports a large change's direction, and not its size. The other quantities are unchecked. Measured with Al alone, in other stacks: +40 mV for each 10¹⁴/cm² (Suarez-Segovia et al., IEEE Electron Device Letters), and +0.12 V for 0.56 nm of its oxide (Zheng et al., IEEE Transactions on Electron Devices, 2022). No measured shift was compared for Po.", "limits": "There is no silicon channel, gate metal or fixed charge, and the layer was put at the interface by hand. The potentials have no explicit long-range electrostatics. PET-MAD's energies favour large dipoles more than r²SCAN's do, so it probably exaggerates differences between layers. The slab's free faces can set its gap. The melt's height is fixed by an assumed volume for each oxide, which the added thickness mostly repeats.", "note": "This is one small glass. Its step scatters from glass to glass by 0.6 to 1.2 V, depending on the layer, so only the mean of many is a prediction. A state's shares are as the DFT code divides it among the atoms, and another division would give other shares.", "zero_of_the_shifts": "The blank only adds HfO₂ to HfO₂, which should shift nothing, yet its vacuum step lies 0.26 ± 0.05 V from that of the stack with no layer, for an unknown cause. So the zero of these shifts is unsure by about that much, and those from the blank were mostly more negative than the measured ones.", "threshold_shift_of_all_cells_V": {"mean": -0.368, "standard_error": 0.079, "cells": 126, "mean_from_the_stack_with_no_layer": -0.106}, "r2SCAN": {"vacuum_step_hafnia_less_silica_eV": 0.04, "slab_gap_eV": 1.035, "highest_filled_state_shares": {"O": 0.94, "Si": 0.0, "Hf": 0.06, "Al": 0.0, "Po": 0.0}, "lowest_empty_state_shares": {"O": 0.43, "Si": 0.04, "Hf": 0.01, "Al": 0.0, "Po": 0.52}, "threshold_shift_V": -1.131, "largest_force_left_eV_per_angstrom": 0.479, "dopants": {"Al": {"effective_coordination_number": 4.14, "oxygen_bond_angstrom": 1.79, "share_of_its_oxygens_on_Si": 0.24, "share_of_its_oxygens_on_Hf": 0.71}, "Po": {"effective_coordination_number": 3.12, "oxygen_bond_angstrom": 2.064, "share_of_its_oxygens_on_Si": 0.43, "share_of_its_oxygens_on_Hf": 0.57}}, "Si_O_Si_bridges": 42, "oxygens_on_one_Si": 12, "O_O_bonds": 0}, "structure_from_the_learned_potentials": {"cell_angstrom": [10.5, 10.5, 29.0], "elements": "O O O Si O O Si Si O O O O O O Si O O Si Si O O O Si O O Si Si Si Si O O O Si Si O O O O O O O O O Si O Si O O O O O O Si Si Si O Si O Si O Si O O Si O Si Si O O O O O O O Hf Hf O O O Hf O O O Hf O Hf Hf O O O O Hf O Hf O O Hf O Hf O Hf O O Hf O Hf O O O O O O Hf O O O O Hf Hf Hf O O O O O Hf O Hf O O O Hf Hf Hf O O Hf O Hf O O O O O O O Al O Al O O O O O Po Al O Al O O Al Al Po O O", "tags": "010101000100110001111001111100000010100001110011001100111000000011110011212111122111122221111111211112222122122221112211222111121211211221221121111111111111111111111", "positions_angstrom": [[1.491, 1.993, 8.875], [1.707, 4.245, 10.082], [9.067, 2.102, 5.369], [5.748, 9.727, 10.72], [9.126, 8.83, 7.527], [4.451, 7.023, 12.928], [10.117, 4.784, 8.251], [3.852, 3.66, 6.538], [1.049, 8.034, 7.593], [5.402, 8.293, 10.066], [8.272, 7.332, 5.526], [5.706, 0.946, 8.096], [7.517, 2.113, 9.862], [0.294, 10.103, 9.138], [5.2, 6.271, 7.153], [8.322, 10.027, 5.331], [3.523, 3.583, 8.098], [0.753, 0.951, 9.921], [1.418, 4.677, 11.632], [8.188, 6.497, 11.292], [0.286, 5.883, 11.679], [2.605, 4.09, 5.626], [10.39, 8.672, 8.529], [9.986, 1.699, 10.576], [1.607, 7.298, 15.504], [8.538, 2.136, 11.189], [7.129, 0.102, 13.184], [10.486, 3.646, 16.912], [1.323, 4.971, 6.0], [8.034, 4.657, 5.723], [4.728, 7.453, 6.147], [4.507, 6.543, 8.6], [7.152, 0.854, 8.847], [3.943, 8.838, 6.443], [3.012, 7.609, 10.541], [4.949, 4.838, 6.448], [9.648, 4.91, 9.757], [9.481, 3.463, 7.547], [6.614, 1.457, 5.65], [8.233, 0.871, 7.628], [0.058, 4.29, 5.261], [7.068, 10.095, 9.827], [0.972, 3.51, 12.612], [4.012, 7.92, 9.314], [1.112, 4.947, 7.628], [1.286, 8.006, 5.981], [8.049, 0.965, 12.179], [3.549, 2.5, 10.54], [4.82, 10.1, 6.016], [6.773, 6.34, 7.414], [8.578, 3.533, 12.021], [10.057, 7.636, 9.761], [9.26, 3.594, 5.93], [5.319, 1.043, 6.506], [2.603, 3.097, 9.36], [1.859, 0.565, 11.044], [3.394, 1.062, 11.349], [9.29, 6.03, 7.611], [9.034, 8.709, 5.902], [0.013, 8.662, 5.253], [8.076, 6.075, 6.53], [2.578, 8.879, 5.592], [1.52, 6.485, 5.503], [8.101, 0.973, 6.005], [6.068, 9.762, 12.278], [3.028, 7.042, 12.131], [9.671, 6.309, 10.604], [1.784, 7.766, 12.825], [3.565, 8.89, 8.022], [4.25, 2.17, 6.11], [4.415, 0.104, 10.498], [2.289, 8.467, 17.467], [6.909, 5.452, 23.041], [10.017, 4.947, 17.698], [4.196, 5.689, 23.141], [3.163, 8.76, 19.216], [9.533, 2.292, 17.287], [2.88, 0.613, 18.616], [9.682, 6.42, 14.101], [4.313, 1.786, 23.18], [8.22, 0.337, 23.183], [4.996, 9.395, 18.199], [5.894, 3.875, 19.708], [6.08, 7.745, 17.652], [5.271, 3.811, 15.317], [6.978, 7.379, 22.354], [1.414, 3.645, 21.572], [5.275, 7.402, 23.574], [10.494, 3.569, 23.16], [4.318, 6.915, 18.545], [2.39, 2.383, 14.836], [4.158, 4.778, 19.276], [3.302, 5.284, 15.091], [0.92, 1.141, 18.532], [8.352, 1.39, 20.91], [9.274, 0.271, 18.751], [9.571, 9.159, 22.976], [2.298, 7.259, 20.164], [3.135, 6.709, 16.647], [7.195, 6.431, 18.559], [7.958, 1.946, 18.933], [8.037, 8.137, 23.747], [8.324, 6.262, 21.21], [9.187, 5.189, 22.734], [5.704, 2.035, 21.747], [8.391, 4.618, 13.783], [2.727, 2.195, 22.099], [4.907, 5.476, 21.326], [7.633, 8.46, 16.584], [2.342, 5.101, 22.578], [2.991, 0.078, 23.34], [8.496, 9.092, 21.266], [6.398, 3.957, 21.592], [1.397, 2.903, 17.384], [3.379, 9.726, 21.024], [2.573, 4.045, 20.06], [10.27, 6.849, 23.22], [4.186, 9.016, 22.81], [5.143, 5.709, 14.361], [4.92, 1.035, 18.052], [4.644, 3.736, 23.655], [5.504, 0.096, 23.3], [8.032, 3.376, 22.639], [4.268, 2.982, 18.055], [2.635, 9.896, 14.994], [8.957, 5.796, 19.252], [2.959, 5.013, 17.559], [9.398, 1.881, 22.517], [5.062, 7.038, 15.988], [0.219, 0.431, 23.128], [4.47, 1.438, 15.962], [3.425, 3.457, 16.261], [6.84, 0.196, 21.675], [8.358, 7.831, 14.911], [10.284, 8.858, 15.078], [2.89, 7.429, 23.036], [1.7, 0.299, 21.607], [8.006, 9.393, 13.817], [1.306, 6.906, 21.829], [5.811, 8.85, 21.407], [0.513, 1.878, 20.745], [0.064, 5.226, 21.102], [0.848, 8.875, 21.943], [6.306, 0.829, 19.557], [0.932, 9.946, 19.761], [7.8, 3.299, 14.966], [0.842, 2.787, 14.178], [6.54, 0.99, 14.356], [3.375, 0.871, 14.604], [10.317, 1.34, 14.272], [3.746, 1.084, 12.887], [6.33, 4.76, 12.772], [8.442, 3.747, 19.635], [0.662, 0.064, 16.802], [9.401, 0.48, 15.794], [6.321, 2.334, 15.506], [6.743, 1.79, 17.19], [1.492, 9.103, 15.989], [7.199, 6.182, 14.604], [2.782, 5.416, 12.068], [0.667, 7.38, 14.075], [9.694, 9.274, 19.709], [6.433, 5.464, 10.894], [9.748, 7.636, 19.196], [0.012, 3.897, 15.285]]}, "structure_after_r2SCAN": {"cell_angstrom": [10.5, 10.5, 29.0], "elements": "O O O Si O O Si Si O O O O O O Si O O Si Si O O O Si O O Si Si Si Si O O O Si Si O O O O O O O O O Si O Si O O O O O O Si Si Si O Si O Si O Si O O Si O Si Si O O O O O O O Hf Hf O O O Hf O O O Hf O Hf Hf O O O O Hf O Hf O O Hf O Hf O Hf O O Hf O Hf O O O O O O Hf O O O O Hf Hf Hf O O O O O Hf O Hf O O O Hf Hf Hf O O Hf O Hf O O O O O O O Al O Al O O O O O Po Al O Al O O Al Al Po O O", "tags": "010101000100110001111001111100000010100001110011001100111000000011110011212111122111122221111111211112222122122221112211222111121211211221221121111111111111111111111", "positions_angstrom": [[1.491, 1.993, 8.875], [1.758, 4.229, 10.069], [9.067, 2.102, 5.369], [5.803, 9.704, 10.722], [9.126, 8.83, 7.527], [4.902, 6.894, 12.407], [10.117, 4.784, 8.251], [3.852, 3.66, 6.538], [1.049, 8.034, 7.593], [5.479, 8.224, 10.074], [8.272, 7.332, 5.526], [5.706, 0.946, 8.096], [7.529, 2.107, 9.859], [0.34, 10.09, 9.129], [5.2, 6.271, 7.153], [8.322, 10.027, 5.331], [3.523, 3.583, 8.098], [0.79, 0.933, 9.918], [1.503, 4.715, 11.597], [8.237, 6.521, 11.372], [0.439, 5.975, 11.57], [2.605, 4.09, 5.626], [10.39, 8.672, 8.529], [10.027, 1.682, 10.544], [1.946, 7.405, 15.538], [8.594, 2.139, 11.165], [7.34, -0.019, 13.143], [10.734, 3.841, 16.768], [1.323, 4.971, 6.0], [8.034, 4.657, 5.723], [4.728, 7.453, 6.147], [4.507, 6.543, 8.6], [7.152, 0.854, 8.847], [3.943, 8.838, 6.443], [3.042, 7.626, 10.467], [4.949, 4.838, 6.448], [9.647, 4.943, 9.759], [9.481, 3.463, 7.547], [6.614, 1.457, 5.65], [8.233, 0.871, 7.628], [0.058, 4.29, 5.261], [7.085, 10.062, 9.786], [1.013, 3.602, 12.618], [4.055, 7.946, 9.272], [1.112, 4.947, 7.628], [1.286, 8.006, 5.981], [8.12, 0.94, 12.115], [3.62, 2.448, 10.461], [4.82, 10.1, 6.016], [6.773, 6.34, 7.414], [8.709, 3.529, 11.976], [10.023, 7.666, 9.756], [9.26, 3.594, 5.93], [5.319, 1.043, 6.506], [2.622, 3.068, 9.344], [1.915, 0.564, 11.035], [3.466, 1.037, 11.293], [9.29, 6.03, 7.611], [9.034, 8.709, 5.902], [0.013, 8.662, 5.253], [8.076, 6.075, 6.53], [2.578, 8.879, 5.592], [1.52, 6.485, 5.503], [8.101, 0.973, 6.005], [6.139, 9.753, 12.266], [3.235, 6.991, 11.986], [9.697, 6.337, 10.611], [2.244, 7.782, 12.901], [3.565, 8.89, 8.022], [4.25, 2.17, 6.11], [4.427, -0.007, 10.448], [2.726, 8.675, 17.382], [7.305, 5.671, 22.886], [10.323, 5.19, 17.476], [4.593, 5.908, 22.986], [3.639, 8.856, 19.112], [9.787, 2.522, 17.223], [3.219, 0.838, 18.509], [10.13, 6.472, 13.992], [4.71, 2.006, 23.025], [8.617, 0.557, 23.028], [5.417, 9.578, 18.045], [6.31, 3.971, 19.524], [6.516, 7.931, 17.512], [5.644, 3.888, 15.357], [7.375, 7.599, 22.199], [1.811, 3.864, 21.416], [5.672, 7.621, 23.418], [10.891, 3.788, 23.005], [4.758, 7.096, 18.405], [2.65, 2.51, 14.72], [4.58, 4.948, 19.144], [3.692, 5.442, 14.95], [1.307, 1.351, 18.482], [8.766, 1.595, 20.722], [9.444, 0.426, 18.483], [9.968, 9.379, 22.821], [2.723, 7.384, 19.994], [3.554, 6.902, 16.549], [7.592, 6.619, 18.426], [8.211, 2.274, 18.871], [8.434, 8.357, 23.592], [8.72, 6.481, 21.054], [9.583, 5.408, 22.579], [6.1, 2.255, 21.592], [8.927, 4.523, 13.815], [3.124, 2.415, 21.943], [5.304, 5.695, 21.171], [8.012, 8.638, 16.388], [2.739, 5.321, 22.422], [3.388, 0.297, 23.185], [8.892, 9.312, 21.11], [6.795, 4.177, 21.437], [1.673, 3.135, 17.162], [3.741, 9.918, 20.846], [3.01, 4.221, 19.909], [10.666, 7.068, 23.065], [4.583, 9.235, 22.655], [5.624, 5.613, 14.468], [5.271, 1.178, 17.984], [5.04, 3.956, 23.5], [5.901, 0.316, 23.145], [8.428, 3.595, 22.484], [4.594, 3.14, 17.898], [2.877, 10.014, 14.923], [9.376, 6.032, 19.14], [3.334, 5.207, 17.435], [9.795, 2.1, 22.362], [5.521, 7.131, 15.858], [0.616, 0.651, 22.972], [4.769, 1.57, 15.812], [3.675, 3.597, 16.192], [7.237, 0.415, 21.519], [8.779, 7.859, 14.782], [10.6, 8.884, 14.992], [3.286, 7.649, 22.881], [2.097, 0.519, 21.452], [8.238, 9.186, 13.502], [1.703, 7.126, 21.674], [6.208, 9.07, 21.252], [0.935, 2.119, 20.521], [0.475, 5.456, 20.921], [1.245, 9.095, 21.788], [6.603, 1.048, 19.465], [1.164, 10.21, 19.634], [8.024, 3.213, 14.791], [1.032, 2.736, 14.147], [6.854, 0.804, 14.408], [3.613, 0.979, 14.533], [10.463, 1.388, 14.432], [3.923, 1.124, 12.794], [6.433, 4.752, 12.681], [8.855, 4.01, 19.564], [0.928, 0.186, 16.787], [9.562, 0.621, 16.07], [6.579, 2.284, 15.401], [7.084, 1.843, 17.062], [1.762, 9.245, 15.975], [7.685, 6.071, 14.522], [2.936, 5.398, 11.966], [1.029, 7.509, 14.11], [9.975, 9.501, 19.535], [6.296, 5.872, 11.129], [10.139, 7.868, 19.02], [0.14, 3.986, 15.109]]}, "run_times": ["melt and quench of 2 cells with the learned potential PET-MAD, 64 runs (165 atoms): 3,810 to 7,407 s each on 4 vCPUs (AMD EPYC).", "r²SCAN relaxation, 127 runs (165 atoms): 298 to 1,766 s each on 16 vCPUs (AMD EPYC, Intel Xeon).", "HSE06 single point, 4 runs (165 atoms): 636 to 881 s each on 16 vCPUs (AMD EPYC, Intel Xeon)."]}